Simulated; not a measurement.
{"formula": "HgBi2", "space_group": "I4/mmm", "property": "plasma frequency and Fermi velocity", "method": {"name": "r²SCAN+rVV10", "program": "The DFT code and BoltzTraP2 26.3.1", "known_error": "In our tests on 28 metals, its plasma frequencies missed the measured ones by 13% in the median and were mostly too high, most of all in the magnets Fe and FeSn, at 1.7 and 2.6 times the measured."}, "notes": ["BoltzTraP2 interpolated the bands from 11220 irreducible k-points. The sums over the Fermi surface are at 300 K, without spin–orbit coupling. The plasma frequency is Drude's, unscreened. All electrons are taken to have one mean free path λ, which isn't calculated. Correlations that make electrons heavier are left out."], "caution": "The crystal's structure or ground state is in some doubt; see the notes after the results.", "structure": {"cell": {"a": 4.375, "c": 9.74}, "sites": [["Hg", "2a", 0, 0, 0], ["Bi", "4e", 0, 0, 0.3057]], "relaxed_in": "r²SCAN+rVV10", "starting_structure": "a calculated one from the Alexandria database"}, "values": {"plasma_frequency_eV": 8.15, "rms_fermi_velocity_1e5_m_per_s": 13.4, "resistivity_times_mean_free_path_1e-16_ohm_m2": 10.3, "lowest_plasma_frequency_eV": 7.22, "highest_plasma_frequency_eV": 8.58, "resistivity_times_mean_free_path_along_best_axis_1e-16_ohm_m2": 9.58, "resistivity_times_mean_free_path_along_worst_axis_1e-16_ohm_m2": 12.2}, "ground_state": {"method": "r²SCAN+rVV10", "program": "dft", "energy_above_hull_meV_per_atom": 135, "magnetic_order": "none"}, "notes_on_the_results": {"notes": ["The plasma frequency is 8.58 eV in the ab plane and 7.22 along c, with a root mean square of 8.15. On their own k-mesh, these sums have 0.44 states per eV and atom at the Fermi level.", "The resistivity times λ is 9.58 × 10⁻¹⁶ Ω m² in the ab plane and 12.2 along c, with a harmonic mean of 10.3.", "The remaining notes are on the crystal's structure and ground state.", "Another structure of this formula, one from Alexandria in space group C2/c, lies 71 meV per atom below the crystal."]}, "run_times": {"this_property": ["r²SCAN+rVV10 single point with band energies, 7 runs (3 atoms, 512 k-points): from 6 s (bands at 89 k-points) to 16 s (bands at 320 k-points) on 4 vCPUs (AMD EPYC), summing to 85 s.", "r²SCAN+rVV10 single point with band energies, 8 runs (3 atoms, 512 k-points): from 7 s (bands at 1,932 k-points) to 16 s (bands at 2,805 k-points) on 16 vCPUs, summing to 95 s.", "BoltzTraP2, band interpolation and Boltzmann transport, 4 runs (3 atoms, 4 bands): from 6 s (89 irreducible k-points) to 21 s (1,352 irreducible k-points) on 4 vCPUs (AMD EPYC), summing to 42 s.", "BoltzTraP2, band interpolation and Boltzmann transport, 2 runs (3 atoms, 4 bands): 71 s (3,864 irreducible k-points) and 11 min (11,220 irreducible k-points) on 32 vCPUs (AMD EPYC).", "Together these used 7.2 vCPU-hours."]}}